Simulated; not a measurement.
{"material": "amorphous SiO₂/largely crystalline HfO₂ with an oxide layer of 75% Te and 25% La", "family": "dipole layers between amorphous silica and largely crystalline hafnia", "design": {"dopant": "Te", "codopant": "La", "share": 25}, "added_cations_1e14_per_cm2": {"La": 1.81, "Te": 5.44}, "method": "Learned potentials made this structure. NEP89 quenched the two films, and PET-MAD relaxed them, and then, with every mass set to 25 u, melted the middle of the stack at 5000 K, held it at 3200 K for 4.5 ps, cooled it to 1400 K in 9 ps and then to 100 K, and relaxed it. r²SCAN at 500 eV (PAW, Γ point, dipole correction) then relaxed it for up to 12 steps, towards 0.12 eV/Å. Atoms tagged 0 stayed where the potentials put them, and those tagged 2 moved as one body. The undoped stacks' and crystalline oxides' values were calculated beforehand in the DFT code, with the same PAW files. A threshold shift is the vacuum step of a blank, which is the same stack with a layer of HfO₂, less this stack's.", "check_against_measurements": "This method missed its check: for six elements, differences between mean shifts were 0.32 V off, where 0.25 was allowed and predicting no change gives 0.44. That supports a large change's direction, and not its size. The other quantities are unchecked. No measured shift was compared for Te.", "limits": "There is no silicon channel, gate metal or fixed charge, and the layer was put at the interface by hand. The potentials have no explicit long-range electrostatics. PET-MAD's energies favour large dipoles more than r²SCAN's do, so it probably exaggerates differences between layers. The slab's free faces can set its gap. The melt's height is fixed by an assumed volume for each oxide, which the added thickness mostly repeats.", "note": "This is one small glass. Its step scatters from glass to glass by 0.6 to 1.2 V, depending on the layer, so only the mean of many is a prediction. A state's shares are as the DFT code divides it among the atoms, and another division would give other shares.", "zero_of_the_shifts": "The blank only adds HfO₂ to HfO₂, which should shift nothing, yet its vacuum step lies 0.26 ± 0.05 V from that of the stack with no layer, for an unknown cause. So the zero of these shifts is unsure by about that much, and those from the blank were mostly more negative than the measured ones.", "threshold_shift_of_all_cells_V": {"mean": -0.716, "standard_error": 0.081, "cells": 128, "mean_from_the_stack_with_no_layer": -0.451}, "r2SCAN": {"vacuum_step_hafnia_less_silica_eV": -1.257, "slab_gap_eV": 3.369, "highest_filled_state_shares": {"O": 0.78, "Si": 0.0, "Hf": 0.04, "La": 0.0, "Te": 0.17}, "lowest_empty_state_shares": {"O": 0.4, "Si": 0.01, "Hf": 0.02, "La": 0.06, "Te": 0.51}, "threshold_shift_V": -0.314, "largest_force_left_eV_per_angstrom": 1.24, "dopants": {"La": {"effective_coordination_number": 5.3, "oxygen_bond_angstrom": 2.449, "share_of_its_oxygens_on_Si": 0.08, "share_of_its_oxygens_on_Hf": 0.75}, "Te": {"effective_coordination_number": 3.48, "oxygen_bond_angstrom": 1.947, "share_of_its_oxygens_on_Si": 0.33, "share_of_its_oxygens_on_Hf": 0.52}}, "Si_O_Si_bridges": 44, "oxygens_on_one_Si": 8, "O_O_bonds": 0}, "structure_from_the_learned_potentials": {"cell_angstrom": [10.5, 10.5, 30.0], "elements": "O Si Si O O Si Si O O Si O O O O O O Si Si O O O O O Si O O O O O Si O O Si Si Si O O O O O Si O Si O O Si O Si O O O O O O Si Si Si O Si O Si O O O O O Si Si Si O O O O O O O Hf O O Hf Hf O Hf O Hf O O Hf O O O Hf O O Hf O Hf O O Hf O O O O Hf O O O Hf Hf O O O Hf O Hf O Hf O O O Hf O Hf O Hf O O O Hf O O Hf O O Hf O Hf O O O Hf O O O La O O O O O O O O O O O Te Te O O O Te Te Te Te La", "tags": "01110110100100100000110011110000010110001101001101000110001101001101100012212112121121211212222111121122221221122221211121122112121112212211212211111111111111111111111", "positions_angstrom": [[3.617, 1.126, 7.46], [1.285, 10.326, 12.912], [6.406, 1.427, 10.878], [7.652, 0.741, 10.126], [2.63, 7.328, 5.633], [5.847, 5.482, 12.361], [3.56, 1.014, 11.235], [6.095, 4.151, 5.87], [8.655, 3.058, 11.581], [1.507, 3.139, 6.256], [9.418, 0.23, 6.087], [0.472, 6.63, 10.946], [2.141, 4.634, 6.017], [0.182, 6.115, 6.079], [6.136, 2.889, 10.218], [10.441, 2.784, 5.923], [6.279, 2.517, 6.06], [1.749, 6.162, 6.409], [7.219, 9.412, 6.938], [8.988, 1.961, 8.01], [4.285, 9.146, 13.608], [1.931, 10.159, 14.538], [2.459, 2.173, 5.359], [8.832, 9.543, 7.039], [5.072, 4.121, 12.721], [2.045, 8.357, 10.076], [8.61, 5.652, 10.918], [2.688, 7.277, 12.417], [9.32, 8.074, 6.643], [2.61, 7.685, 8.728], [4.846, 8.746, 6.4], [6.202, 2.205, 7.659], [6.778, 5.261, 6.86], [8.658, 4.638, 12.181], [9.443, 6.507, 7.015], [10.239, 1.329, 10.239], [6.428, 1.751, 12.479], [1.699, 2.822, 7.851], [9.465, 6.393, 8.646], [7.808, 2.2, 5.608], [1.424, 7.795, 11.473], [5.794, 6.024, 10.798], [3.26, 8.761, 6.176], [0.086, 4.215, 9.963], [5.09, 1.649, 5.344], [9.194, 1.832, 6.385], [2.798, 1.701, 9.976], [4.198, 7.868, 12.622], [9.324, 9.931, 8.538], [7.331, 5.153, 12.976], [3.969, 6.852, 9.042], [2.619, 8.9, 7.654], [6.53, 4.688, 8.36], [0.66, 8.896, 12.399], [5.164, 2.547, 13.175], [3.077, 2.262, 8.487], [6.088, 8.315, 7.306], [6.265, 6.781, 6.816], [9.968, 5.719, 10.044], [2.539, 10.436, 11.866], [3.602, 1.123, 5.829], [3.788, 2.007, 12.492], [8.343, 5.433, 6.516], [1.749, 6.509, 8.017], [10.092, 4.501, 12.892], [5.46, 4.689, 16.301], [5.746, 3.326, 8.737], [9.043, 0.89, 9.256], [5.213, 7.342, 9.981], [5.972, 8.356, 8.939], [3.092, 10.142, 5.326], [4.138, 3.494, 8.587], [3.887, 2.669, 20.713], [0.098, 7.908, 22.65], [0.147, 9.659, 24.605], [10.072, 9.483, 15.985], [1.513, 9.658, 23.13], [0.922, 6.824, 14.931], [6.386, 4.473, 19.073], [6.762, 2.651, 23.149], [10.29, 7.928, 20.551], [5.35, 0.906, 22.66], [7.715, 2.686, 19.303], [3.678, 0.758, 18.914], [9.353, 4.402, 24.241], [0.928, 0.565, 18.708], [8.205, 9.655, 24.67], [10.206, 4.44, 20.58], [1.058, 7.825, 18.953], [7.873, 4.401, 22.862], [9.223, 2.64, 20.799], [6.762, 6.152, 23.148], [2.948, 9.656, 24.665], [8.207, 6.155, 24.67], [1.512, 2.657, 23.128], [6.462, 9.723, 20.921], [5.059, 7.897, 20.531], [6.431, 7.905, 19.059], [9.144, 9.634, 20.716], [6.765, 9.653, 23.144], [1.222, 9.662, 20.912], [3.619, 7.874, 18.985], [5.392, 2.651, 24.621], [5.346, 4.401, 22.662], [1.511, 6.158, 23.13], [2.628, 7.908, 22.846], [9.147, 6.223, 20.752], [7.876, 7.903, 22.857], [9.352, 7.904, 24.24], [5.102, 4.434, 20.568], [6.462, 6.155, 21.011], [5.347, 7.897, 22.662], [8.206, 2.651, 24.674], [9.354, 0.904, 24.239], [5.392, 6.15, 24.621], [1.081, 0.688, 16.665], [0.096, 4.406, 22.649], [5.04, 0.858, 20.516], [7.343, 2.918, 17.161], [8.886, 4.419, 19.046], [0.149, 2.657, 24.606], [2.518, 9.596, 19.24], [6.452, 2.67, 20.986], [4.095, 4.405, 24.243], [5.391, 9.654, 24.612], [2.469, 6.18, 19.3], [1.219, 6.22, 20.98], [2.63, 0.905, 22.844], [8.806, 0.944, 19.028], [4.095, 7.904, 24.243], [3.938, 6.122, 20.743], [8.936, 7.937, 18.856], [10.258, 0.843, 20.472], [2.626, 4.41, 22.846], [0.148, 6.155, 24.607], [7.66, 9.696, 19.192], [0.101, 0.911, 22.648], [4.096, 0.904, 24.241], [1.984, 5.999, 17.206], [1.242, 2.534, 20.927], [7.878, 0.904, 22.854], [7.666, 6.165, 19.277], [2.949, 2.656, 24.657], [2.949, 6.158, 24.662], [5.024, 0.55, 10.679], [10.272, 7.368, 16.957], [7.989, 6.002, 17.108], [5.226, 2.263, 14.75], [1.167, 4.418, 19.185], [9.743, 1.519, 16.272], [3.672, 4.364, 18.9], [5.128, 6.669, 13.22], [2.258, 9.508, 17.004], [3.645, 7.59, 15.631], [3.929, 9.616, 20.786], [2.465, 2.007, 16.524], [6.285, 1.043, 18.944], [3.562, 9.498, 15.396], [0.094, 2.84, 11.475], [7.571, 9.938, 17.056], [0.264, 1.016, 13.079], [4.772, 8.325, 11.19], [7.298, 4.516, 16.076], [2.427, 2.828, 19.348], [8.592, 0.154, 15.658], [2.513, 6.031, 15.396], [4.789, 2.423, 16.931]]}, "structure_after_r2SCAN": {"cell_angstrom": [10.5, 10.5, 30.0], "elements": "O Si Si O O Si Si O O Si O O O O O O Si Si O O O O O Si O O O O O Si O O Si Si Si O O O O O Si O Si O O Si O Si O O O O O O Si Si Si O Si O Si O O O O O Si Si Si O O O O O O O Hf O O Hf Hf O Hf O Hf O O Hf O O O Hf O O Hf O Hf O O Hf O O O O Hf O O O Hf Hf O O O Hf O Hf O Hf O O O Hf O Hf O Hf O O O Hf O O Hf O O Hf O Hf O O O Hf O O O La O O O O O O O O O O O Te Te O O O Te Te Te Te La", "tags": "01110110100100100000110011110000010110001101001101000110001101001101100012212112121121211212222111121122221221122221211121122112121112212211212211111111111111111111111", "positions_angstrom": [[3.617, 1.126, 7.46], [1.137, 10.326, 12.703], [6.355, 1.4, 10.841], [7.654, 0.745, 10.147], [2.63, 7.328, 5.633], [5.861, 5.569, 12.347], [3.512, 1.001, 11.167], [6.095, 4.151, 5.87], [8.796, 3.228, 11.904], [1.507, 3.139, 6.256], [9.418, 0.23, 6.087], [0.643, 6.474, 10.838], [2.141, 4.634, 6.017], [0.182, 6.115, 6.079], [6.152, 2.878, 10.207], [10.441, 2.784, 5.923], [6.279, 2.517, 6.06], [1.749, 6.162, 6.409], [7.219, 9.412, 6.938], [8.988, 1.961, 8.01], [4.024, 9.026, 13.809], [1.512, 10.122, 14.299], [2.459, 2.173, 5.359], [8.832, 9.543, 7.039], [5.165, 4.142, 12.617], [2.018, 8.414, 10.016], [8.77, 5.746, 11.101], [2.57, 7.315, 12.361], [9.32, 8.074, 6.643], [2.61, 7.685, 8.728], [4.846, 8.746, 6.4], [6.202, 2.205, 7.659], [6.778, 5.261, 6.86], [8.762, 4.842, 12.441], [9.443, 6.507, 7.015], [10.216, 1.352, 10.195], [6.361, 1.717, 12.438], [1.699, 2.822, 7.851], [9.465, 6.393, 8.646], [7.808, 2.2, 5.608], [1.378, 7.796, 11.36], [5.861, 6.111, 10.792], [3.26, 8.761, 6.176], [-0.07, 4.124, 9.886], [5.09, 1.649, 5.344], [9.194, 1.832, 6.385], [2.716, 1.658, 9.924], [4.072, 7.87, 12.701], [9.324, 9.931, 8.538], [7.326, 5.349, 13.029], [3.969, 6.852, 9.042], [2.619, 8.9, 7.654], [6.53, 4.688, 8.36], [0.504, 8.942, 12.1], [5.086, 2.582, 13.056], [3.077, 2.262, 8.487], [6.088, 8.315, 7.306], [6.265, 6.781, 6.816], [9.981, 5.674, 10.02], [2.511, 10.436, 11.835], [3.602, 1.123, 5.829], [3.736, 2.098, 12.311], [8.343, 5.433, 6.516], [1.749, 6.509, 8.017], [10.017, 4.841, 13.459], [4.343, 4.713, 15.968], [5.746, 3.326, 8.737], [9.007, 0.882, 9.229], [5.183, 7.394, 10.013], [5.972, 8.356, 8.939], [3.092, 10.142, 5.326], [4.138, 3.494, 8.587], [2.668, 2.818, 20.252], [-1.143, 8.046, 22.216], [-1.094, 9.797, 24.171], [9.137, 9.909, 15.289], [0.272, 9.795, 22.696], [-0.303, 7.44, 14.483], [5.184, 4.581, 18.668], [5.521, 2.788, 22.715], [9.083, 8.056, 20.123], [4.11, 1.043, 22.226], [6.548, 2.83, 18.947], [2.494, 0.885, 18.506], [8.113, 4.539, 23.807], [-0.224, 0.661, 18.239], [6.965, 9.793, 24.236], [9.012, 4.588, 20.165], [-0.147, 7.988, 18.517], [6.632, 4.538, 22.428], [8.035, 2.784, 20.416], [5.521, 6.289, 22.714], [1.708, 9.793, 24.231], [6.966, 6.292, 24.236], [0.272, 2.794, 22.694], [5.253, 9.87, 20.49], [3.842, 8.015, 20.079], [5.232, 8.06, 18.621], [7.945, 9.775, 20.299], [5.524, 9.79, 22.71], [0.002, 9.798, 20.498], [2.431, 7.996, 18.517], [4.151, 2.788, 24.187], [4.105, 4.538, 22.228], [0.271, 6.295, 22.696], [1.387, 8.045, 22.412], [7.929, 6.363, 20.364], [6.635, 8.04, 22.423], [8.111, 8.041, 23.806], [3.866, 4.58, 20.122], [5.22, 6.299, 20.568], [4.106, 8.034, 22.228], [6.965, 2.788, 24.24], [8.113, 1.042, 23.805], [4.152, 6.287, 24.187], [0.16, 0.797, 16.204], [-1.145, 4.544, 22.215], [3.846, 0.98, 20.079], [6.338, 3.036, 16.85], [7.684, 4.565, 18.674], [-1.092, 2.794, 24.172], [1.323, 9.721, 18.842], [5.215, 2.779, 20.564], [2.854, 4.542, 23.808], [4.15, 9.791, 24.177], [1.216, 6.326, 18.774], [0.006, 6.371, 20.52], [1.389, 1.043, 22.41], [7.628, 1.098, 18.649], [2.854, 8.041, 23.808], [2.687, 6.25, 20.258], [7.736, 8.053, 18.471], [9.089, 0.985, 20.035], [1.385, 4.547, 22.412], [-1.093, 6.292, 24.173], [6.5, 9.83, 18.793], [-1.14, 1.048, 22.214], [2.855, 1.041, 23.807], [0.453, 6.117, 16.674], [0.043, 2.657, 20.484], [6.638, 1.041, 22.42], [6.475, 6.302, 18.861], [1.708, 2.794, 24.223], [1.708, 6.296, 24.228], [4.978, 0.529, 10.608], [9.019, 7.78, 16.457], [6.794, 6.134, 16.724], [5.0, 2.289, 14.604], [-0.024, 4.546, 18.781], [8.852, 1.837, 16.058], [2.462, 4.501, 18.412], [5.037, 6.658, 13.223], [1.18, 9.571, 16.676], [2.4, 7.386, 15.253], [2.724, 9.728, 20.378], [1.534, 2.111, 15.978], [5.106, 1.153, 18.484], [2.8, 9.195, 15.406], [0.094, 2.726, 11.435], [6.818, 9.986, 16.666], [0.188, 1.116, 12.755], [4.692, 8.324, 11.254], [6.177, 4.594, 15.742], [1.222, 2.979, 18.903], [7.618, 0.591, 15.361], [0.916, 6.054, 14.803], [3.737, 2.475, 16.568]]}, "run_times": ["melt and quench of 2 cells with the learned potential PET-MAD, 64 runs (167 atoms): 2,096 to 5,328 s each on 4 vCPUs (AMD EPYC, Intel Xeon).", "r²SCAN relaxation, 128 runs (167 atoms): 142 to 1,165 s each on 16 vCPUs (AMD EPYC, Intel Xeon).", "HSE06 single point, 4 runs (167 atoms): 651 to 1,505 s each on 16 vCPUs (AMD EPYC, Intel Xeon)."]}